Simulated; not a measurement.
{"formula": "RaGa2Se4", "space_group": "Cccm", "property": "electric field gradients and quadrupole couplings", "method": {"name": "r²SCAN+rVV10", "program": "dft", "known_error": "In our tests on 74 crystals, 83 quadrupole couplings of various elements lay typically 10% from the measured ones, and within 25% four times in five, though small ones can be far off."}, "notes": ["The gradients are for atoms at rest. Vzz is the tensor's principal value of largest size. A coupling is the size of eQVzz/h, for the isotope's tabulated quadrupole moment Q (Stone, IAEA, INDC(NDS)-0833, 2021). A site's number counts its element's sites in the structure's order.", "We haven't compared a gradient at Ra with measurement, so the known error doesn't cover it.", "The values leave out spin–orbit coupling.", "The remaining notes are on the crystal's structure and ground state.", "Nearly all the compounds of Ra from which the hull is built are copies of like elements' compounds, so a missing competing phase is likelier than usual.", "The gap in r²SCAN+rVV10 is typically 20 to 30% too narrow, by our tests.", "With spin–orbit coupling a gap in r²SCAN+rVV10 is usually too narrow, so it needn't be nearer the real one than the gap without."], "structure": {"cell": {"a": 6.272, "b": 11.544, "c": 11.594}, "sites": [["Ra", "4a", 0, 0, 0.25], ["Ga", "8l", 0.0005, 0.2561, 0], ["Se", "8k", 0.25, 0.25, 0.1592], ["Se", "8l", 0.2423, 0.9096, 0]], "relaxed_in": "r²SCAN+rVV10", "starting_structure": "a guess, made by putting other elements into another crystal's structure, with its cell estimated from like compounds, by learned potentials and a fit to DFT's volumes"}, "values": {"sites": {"Ra": {"Vzz_1e21_V_per_m2": 13.4, "asymmetry": 0.16}, "Ga": {"Vzz_1e21_V_per_m2": -1.67, "asymmetry": 0.25, "Vzz_axis": "at 32° to its shortest bond (to Se)", "isotope": "69Ga", "quadrupole_coupling_size_MHz": 6.89, "highest_NQR_line_MHz": 3.48}, "Se1": {"Vzz_1e21_V_per_m2": -22.2, "asymmetry": 0.38}, "Se2": {"Vzz_1e21_V_per_m2": -22.3, "asymmetry": 0.4}}}, "ground_state": {"method": "r²SCAN+rVV10", "program": "dft", "energy_above_hull_meV_per_atom": 0, "magnetic_order": "none"}, "notes_on_the_results": {"notes": ["By Löwdin's projections, Ga's p orbital along the axis of Vzz holds 0.55 electrons, and the two across it 0.58 each on average. These counts move charge from anions to cations, so they compare only between sites with like neighbours, and to about 0.03 electron. In our tests an imbalance of under 0.2 electron followed the gradient poorly."]}, "run_times": {"this_property": ["r²SCAN+rVV10 single point with electric field gradients (14 atoms, 108 k-points): 29 s on 16 vCPUs (Intel Xeon).", "r²SCAN+rVV10 single point (14 atoms, 108 k-points): 23 s on 16 vCPUs (Intel Xeon).", "Together these used 14 vCPU-minutes."]}}